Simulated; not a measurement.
{"formula": "Y2Co3ZnGe4", "space_group": "P-4m2", "property": "Bader charges", "method": {"name": "r²SCAN, with Bader's analysis of the density", "program": "our DFT code", "known_error": "In our tests on over 100 crystals, our DFT code's and VASP's mean charges of an element differed by 0.01 e in the median, and by about 0.3 e at most, in perchlorates, where our DFT code's match a calculation with all the electrons."}, "notes": ["Sites are numbered by element in the order of the structure's list, and are given only where an element's atoms differ by 0.05 e or more.", "A Bader charge is not an oxidation state: in a salt it's usually smaller, and in an alloy it also counts how the atoms share the space.", "Our own script averages the atoms' charges, and gives any maximum of the density on a bond between two like atoms of a non-metal or metalloid to those atoms.", "Electrons between the atoms, as in an electride, count as an atom's unless the density has a maximum there.", "The remaining notes are on the crystal's structure and ground state.", "r²SCAN puts the magnetic metals Cr, Fe and Co too low in energy beside many of their compounds, so one that has been made can seem unstable, most of all where that element is among its competing phases.", "r²SCAN can give a metal moments that are too large, or that the real one lacks, and can choose the wrong order."], "values": {"mean_charges_e": {"Y": 1.73, "Co": -0.46, "Zn": 0.04, "Ge": -0.53}, "charges_of_unlike_sites_e": {"Co1": -0.15, "Co2": -0.61, "Ge1": -0.27, "Ge2": -0.28, "Ge3": -0.79}, "mean_basin_volumes_Å3": {"Y": 15.1, "Co": 14.7, "Zn": 14.7, "Ge": 18.4}}, "structure": {"cell": {"a": 4.055, "c": 9.878}, "sites": [["Y", "2g", 0, 0.5, 0.2614], ["Co", "1a", 0, 0, 0], ["Co", "2g", 0, 0.5, 0.6186], ["Zn", "1b", 0.5, 0.5, 0], ["Ge", "1c", 0.5, 0.5, 0.5], ["Ge", "1d", 0, 0, 0.5], ["Ge", "2g", 0, 0.5, 0.8506]], "relaxed_in": "r²SCAN", "starting_structure": "a calculated one from the Alexandria database"}, "ground_state": {"method": "r²SCAN", "program": "our DFT code", "energy_above_hull_meV_per_atom": 48, "magnetic_order": "antiferromagnetic"}, "run_times": {"this_property": ["Our DFT code, r²SCAN single point with Bader charges (20 atoms, 288 k-points, spin-polarised): 2.1 min on 16 vCPUs (AMD EPYC)."]}}